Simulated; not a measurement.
{"material": "amorphous SiO₂/largely crystalline HfO₂ with an oxide layer of 75% Pm and 25% Eu", "family": "dipole layers between amorphous silica and largely crystalline hafnia", "design": {"dopant": "Eu", "codopant": "Pm", "share": 75}, "added_cations_1e14_per_cm2": {"Eu": 1.81, "Pm": 5.44}, "method": "Learned potentials made this structure. NEP89 quenched the two films, and PET-MAD relaxed them, and then, with every mass set to 25 u, melted the middle of the stack at 5000 K, held it at 3200 K for 4.5 ps, cooled it to 1400 K in 9 ps and then to 100 K, and relaxed it. r²SCAN in VASP at 420 eV (PAW, Γ point, dipole correction) then relaxed it for up to 12 steps, towards 0.12 eV/Å. Atoms tagged 0 stayed where the potentials put them, and those tagged 2 moved as one body. A threshold shift is the vacuum step of a blank, which is the same stack with a layer of HfO₂, less this stack's. The learned potential is poor for open 4f shells, so it melted Y in place of Eu, and only the DFT relaxation tells the two apart. There Eu is trivalent, with its 4f electrons held in the core, so their levels are left out of the gap. The learned potential is poor for open 4f shells, so it melted La in place of Pm, and only the DFT relaxation tells the two apart. There Pm is trivalent, with its 4f electrons held in the core, so their levels are left out of the gap. Our DFT code has no PAW file of Eu, Gd or Yb with 4f in the core, so VASP calculated these cells. The undoped ones are our DFT code's.", "check_against_measurements": "This method missed its check: for six elements, differences between mean shifts were 0.32 V off, where 0.25 was allowed and predicting no change gives 0.44. That supports a large change's direction, and not its size. The other quantities are unchecked. No measured shift was compared for Eu. No measured shift was compared for Pm.", "limits": "There is no silicon channel, gate metal or fixed charge, and the layer was put at the interface by hand. The potentials have no explicit long-range electrostatics. PET-MAD's energies favour large dipoles more than r²SCAN's do, so it probably exaggerates differences between layers. The slab's free faces can set its gap. The melt's height is fixed by an assumed volume for each oxide, which the added thickness mostly repeats.", "note": "This is one small glass. Its step scatters from glass to glass by 0.6 to 1.2 V, depending on the layer, so only the mean of many is a prediction. A state's shares are of its weight inside VASP's PAW spheres, and another division would give other shares.", "caution": "Some of these results are doubtful; see the notes after them.", "zero_of_the_shifts": "The blank only adds HfO₂ to HfO₂, which should shift nothing, yet its vacuum step lies 0.26 ± 0.05 V from that of the stack with no layer, for an unknown cause. So the zero of these shifts is unsure by about that much, and those from the blank were mostly more negative than the measured ones.", "threshold_shift_of_all_cells_V": {"mean": -0.5, "standard_error": 0.063, "cells": 128, "mean_from_the_stack_with_no_layer": -0.236}, "r2SCAN": {"vacuum_step_hafnia_less_silica_eV": -0.709, "slab_gap_eV": 4.073, "highest_filled_state_shares": {"O": 0.9, "Si": 0.0, "Hf": 0.09, "Pm": 0.01, "Eu": 0.0}, "lowest_empty_state_shares": {"O": 0.15, "Si": 0.0, "Hf": 0.81, "Pm": 0.03, "Eu": 0.01}, "threshold_shift_V": -0.714, "largest_force_left_eV_per_angstrom": 0.168, "dopants": {"Eu": {"effective_coordination_number": 5.85, "oxygen_bond_angstrom": 2.35, "share_of_its_oxygens_on_Si": 0.62, "share_of_its_oxygens_on_Hf": 0.54}, "Pm": {"effective_coordination_number": 6.02, "oxygen_bond_angstrom": 2.417, "share_of_its_oxygens_on_Si": 0.59, "share_of_its_oxygens_on_Hf": 0.48}}, "Si_O_Si_bridges": 40, "oxygens_on_one_Si": 16, "O_O_bonds": 0}, "structure_from_the_learned_potentials": {"cell_angstrom": [10.5, 10.5, 29.0], "elements": "O O Si O O O O O O Si Si O Si Si Si O O O Si O O O Si O O O Si Si O O Si O O O Si O Si O O Si O O O O O Si O Si O Si Si O O Si Si Si O O O O O Si O O O O Si Si O O O O Hf Hf O Hf O O Hf O Hf O O Hf Hf O Hf O Hf O O O O O O Hf O O O O O Hf O Hf O O Hf Hf O O Hf O O O O O O O O O Hf O O O O Hf O O Hf Hf Hf O O Hf O Hf Hf O O O O O Hf O O O Pm O O O O Eu Pm O O Pm O Eu O Pm O Pm Pm O", "tags": "10000100011111010100010000011110100100011101110110011100100100010010101011121212111122212122221111112211112121212221212212112212111122222222112211111111111111111111", "positions_angstrom": [[5.025, 4.27, 9.979], [2.27, 1.735, 8.239], [4.449, 5.534, 6.041], [8.019, 7.15, 5.049], [8.524, 3.012, 6.273], [9.594, 3.841, 11.385], [5.318, 6.712, 5.301], [0.569, 9.319, 8.489], [6.514, 10.289, 7.539], [2.869, 0.733, 9.448], [0.364, 0.787, 11.172], [5.9, 8.795, 9.696], [0.235, 8.757, 15.23], [4.37, 6.911, 13.195], [6.81, 8.898, 8.357], [0.002, 3.648, 14.028], [5.598, 1.404, 5.676], [8.336, 9.032, 8.972], [6.651, 0.181, 5.941], [6.735, 7.722, 7.247], [9.37, 0.597, 7.692], [2.808, 6.71, 13.508], [8.494, 4.187, 7.386], [1.124, 5.967, 8.164], [9.398, 8.479, 6.74], [2.342, 7.92, 7.018], [1.857, 1.486, 6.651], [10.225, 3.34, 9.89], [4.059, 1.205, 10.436], [4.775, 5.428, 12.48], [9.839, 2.879, 12.735], [7.057, 4.287, 8.086], [4.338, 2.678, 12.649], [2.818, 5.676, 5.947], [5.484, 4.293, 8.431], [3.279, 0.258, 12.885], [4.62, 2.615, 6.174], [8.17, 0.663, 5.504], [8.886, 5.684, 6.97], [6.123, 7.974, 11.076], [5.128, 7.122, 14.613], [6.31, 6.431, 10.538], [1.88, 10.378, 6.419], [4.798, 8.001, 12.052], [2.186, 6.479, 10.71], [1.044, 5.835, 9.787], [4.791, 5.529, 7.637], [2.841, 10.462, 14.441], [7.47, 8.147, 11.945], [1.972, 9.331, 7.653], [1.638, 6.504, 6.698], [10.184, 1.74, 10.04], [4.062, 9.761, 15.206], [5.743, 5.052, 11.18], [9.27, 1.555, 6.369], [6.573, 7.714, 5.627], [10.041, 10.05, 11.715], [0.367, 1.914, 6.092], [4.869, 4.063, 5.442], [8.684, 5.754, 17.005], [4.868, 2.918, 7.775], [9.285, 6.987, 6.087], [3.149, 9.836, 8.645], [7.033, 4.341, 11.749], [9.59, 3.572, 8.414], [6.321, 9.27, 5.154], [4.457, 1.139, 12.074], [9.541, 9.507, 7.996], [1.742, 0.288, 10.54], [3.066, 2.214, 5.854], [2.347, 1.314, 15.194], [0.346, 6.641, 5.696], [5.03, 0.518, 19.553], [8.459, 2.179, 19.794], [7.051, 9.475, 15.584], [3.139, 0.756, 22.414], [10.163, 0.915, 20.273], [8.389, 9.848, 21.935], [4.423, 4.296, 19.754], [6.638, 7.443, 23.948], [10.382, 10.338, 18.417], [5.498, 0.438, 17.605], [6.257, 7.207, 17.437], [5.328, 8.499, 16.056], [10.139, 6.004, 22.425], [3.135, 4.63, 23.899], [8.392, 3.339, 23.522], [8.893, 1.433, 15.594], [4.89, 8.591, 23.519], [6.03, 1.659, 15.311], [1.39, 7.12, 22.133], [4.888, 1.875, 22.128], [4.889, 7.122, 22.13], [3.137, 9.88, 23.882], [0.496, 7.191, 15.665], [6.794, 5.229, 17.645], [3.112, 0.933, 20.236], [0.777, 8.827, 19.222], [2.55, 3.719, 19.524], [3.103, 4.148, 15.097], [10.137, 7.442, 23.948], [3.139, 6.003, 22.425], [10.45, 6.193, 13.201], [1.479, 2.179, 19.894], [1.204, 6.054, 18.185], [1.585, 9.354, 14.401], [6.638, 6.006, 22.422], [4.83, 7.262, 18.972], [10.143, 2.19, 23.942], [6.767, 1.131, 20.335], [8.389, 8.594, 23.52], [3.765, 7.852, 17.314], [8.394, 4.598, 21.942], [1.393, 1.874, 22.123], [1.384, 9.846, 21.935], [5.162, 9.049, 19.506], [6.641, 9.886, 23.891], [1.113, 1.35, 18.026], [4.894, 9.847, 21.936], [10.144, 4.632, 23.899], [1.319, 7.085, 19.848], [3.139, 2.186, 23.948], [10.148, 6.097, 20.21], [8.52, 0.813, 18.271], [4.885, 4.596, 21.943], [4.888, 3.339, 23.523], [7.97, 3.842, 18.724], [6.64, 4.633, 23.893], [9.807, 5.501, 15.062], [7.284, 0.694, 16.492], [9.972, 4.938, 18.412], [3.259, 6.412, 20.208], [8.388, 7.123, 22.131], [10.141, 0.755, 22.415], [6.639, 2.192, 23.944], [1.389, 8.59, 23.52], [6.639, 0.757, 22.416], [3.142, 7.44, 23.951], [10.138, 9.884, 23.89], [8.39, 1.874, 22.129], [4.381, 5.148, 17.914], [6.057, 5.727, 19.735], [1.392, 3.339, 23.521], [1.389, 4.595, 21.94], [10.268, 3.295, 19.538], [10.145, 6.45, 10.386], [4.341, 2.592, 16.589], [8.137, 5.253, 14.098], [6.17, 4.129, 16.183], [5.035, 2.646, 18.941], [9.602, 8.77, 14.114], [8.613, 6.011, 11.95], [2.551, 4.137, 12.959], [10.488, 9.726, 16.515], [0.213, 4.215, 16.56], [1.052, 7.942, 12.154], [8.498, 2.081, 12.99], [0.379, 2.117, 15.876], [5.928, 0.559, 12.324], [2.648, 6.082, 16.309], [1.122, 4.164, 9.991], [7.976, 10.184, 13.173], [6.618, 3.371, 13.904], [0.642, 1.918, 12.373]]}, "structure_after_r2SCAN": {"cell_angstrom": [10.5, 10.5, 29.0], "elements": "O O Si O O O O O O Si Si O Si Si Si O O O Si O O O Si O O O Si Si O O Si O O O Si O Si O O Si O O O O O Si O Si O Si Si O O Si Si Si O O O O O Si O O O O Si Si O O O O Hf Hf O Hf O O Hf O Hf O O Hf Hf O Hf O Hf O O O O O O Hf O O O O O Hf O Hf O O Hf Hf O O Hf O O O O O O O O O Hf O O O O Hf O O Hf Hf Hf O O Hf O Hf Hf O O O O O Hf O O O Pm O O O O Eu Pm O O Pm O Eu O Pm O Pm Pm O", "tags": "10000100011111010100010000011110100100011101110110011100100100010010101011121212111122212122221111112211112121212221212212112212111122222222112211111111111111111111", "positions_angstrom": [[4.969, 4.302, 9.955], [2.27, 1.735, 8.239], [4.449, 5.534, 6.041], [8.019, 7.15, 5.049], [8.524, 3.012, 6.273], [9.592, 3.85, 11.243], [5.318, 6.712, 5.301], [0.569, 9.319, 8.489], [6.514, 10.289, 7.539], [2.901, 0.74, 9.447], [0.391, 0.721, 11.086], [5.848, 8.816, 9.648], [0.119, 8.758, 14.92], [4.295, 7.039, 13.154], [6.81, 8.898, 8.357], [-0.037, 3.573, 13.828], [5.598, 1.404, 5.676], [8.334, 9.027, 8.968], [6.651, 0.181, 5.941], [6.735, 7.722, 7.247], [9.37, 0.597, 7.692], [2.706, 6.93, 13.407], [8.494, 4.187, 7.386], [1.124, 5.967, 8.164], [9.398, 8.479, 6.74], [2.342, 7.92, 7.018], [1.857, 1.486, 6.651], [10.279, 3.307, 9.827], [4.087, 1.266, 10.404], [4.606, 5.557, 12.394], [9.84, 2.825, 12.532], [7.057, 4.287, 8.086], [4.186, 2.873, 12.579], [2.818, 5.676, 5.947], [5.484, 4.293, 8.431], [3.346, 0.335, 12.807], [4.62, 2.615, 6.174], [8.17, 0.663, 5.504], [8.886, 5.684, 6.97], [6.065, 8.016, 11.036], [4.984, 7.124, 14.603], [6.249, 6.458, 10.551], [1.88, 10.378, 6.419], [4.775, 8.124, 12.031], [2.206, 6.359, 10.786], [1.07, 5.823, 9.782], [4.791, 5.529, 7.637], [2.776, 10.477, 14.287], [7.428, 8.25, 11.848], [1.972, 9.331, 7.653], [1.638, 6.504, 6.698], [10.289, 1.709, 9.938], [3.79, 9.515, 15.054], [5.63, 5.086, 11.188], [9.27, 1.555, 6.369], [6.573, 7.714, 5.627], [10.026, 9.986, 11.564], [0.367, 1.914, 6.092], [4.869, 4.063, 5.442], [8.676, 5.771, 16.702], [4.868, 2.918, 7.775], [9.285, 6.987, 6.087], [3.149, 9.836, 8.645], [6.914, 4.36, 11.751], [9.59, 3.572, 8.414], [6.321, 9.27, 5.154], [4.437, 1.334, 12.055], [9.541, 9.507, 7.996], [1.798, 0.226, 10.529], [3.066, 2.214, 5.854], [2.365, 1.329, 15.094], [0.346, 6.641, 5.696], [4.953, 0.325, 19.128], [8.366, 2.121, 19.372], [6.901, 9.533, 15.146], [3.05, 0.646, 21.922], [10.027, 0.777, 19.829], [8.3, 9.737, 21.443], [4.405, 4.103, 19.281], [6.549, 7.332, 23.457], [10.227, 10.209, 18.074], [5.444, -0.102, 17.226], [6.207, 7.171, 17.189], [5.266, 8.628, 16.027], [10.05, 5.893, 21.933], [3.046, 4.519, 23.407], [8.304, 3.229, 23.03], [8.508, 1.398, 14.983], [4.802, 8.48, 23.027], [5.7, 1.725, 15.225], [1.302, 7.009, 21.641], [4.799, 1.764, 21.636], [4.801, 7.012, 21.639], [3.048, 9.77, 23.39], [0.513, 7.26, 15.438], [6.764, 5.216, 17.214], [3.037, 0.788, 19.779], [0.695, 8.674, 18.693], [2.538, 3.53, 19.05], [2.78, 4.416, 14.868], [10.049, 7.332, 23.456], [3.05, 5.892, 21.933], [10.583, 6.048, 13.048], [1.398, 2.056, 19.453], [1.157, 5.876, 17.724], [1.388, 9.519, 14.079], [6.549, 5.896, 21.93], [4.87, 7.167, 18.815], [10.054, 2.079, 23.45], [6.664, 1.053, 19.853], [8.3, 8.483, 23.028], [3.717, 7.86, 17.307], [8.305, 4.488, 21.45], [1.304, 1.763, 21.631], [1.296, 9.735, 21.443], [5.41, 8.905, 19.266], [6.552, 9.775, 23.399], [0.98, 1.178, 17.672], [4.806, 9.736, 21.444], [10.055, 4.521, 23.408], [1.283, 6.952, 19.342], [3.05, 2.076, 23.457], [10.104, 6.021, 19.769], [8.448, 0.853, 17.778], [4.796, 4.485, 21.451], [4.8, 3.228, 23.032], [7.896, 3.763, 18.285], [6.551, 4.522, 23.401], [9.852, 5.379, 14.882], [7.068, 0.703, 16.156], [9.88, 4.808, 18.074], [3.184, 6.241, 19.789], [8.299, 7.012, 21.639], [10.052, 0.644, 21.924], [6.55, 2.082, 23.453], [1.3, 8.479, 23.028], [6.55, 0.646, 21.925], [3.053, 7.329, 23.459], [10.05, 9.773, 23.398], [8.302, 1.763, 21.637], [4.391, 5.03, 17.516], [6.044, 5.559, 19.401], [1.303, 3.228, 23.029], [1.3, 4.484, 21.448], [10.179, 3.182, 19.241], [10.192, 6.514, 10.333], [4.114, 2.982, 16.129], [8.217, 5.1, 13.93], [6.129, 4.222, 15.693], [4.939, 2.439, 18.368], [9.529, 8.565, 13.761], [8.56, 6.039, 11.89], [2.407, 4.487, 12.711], [10.222, 9.823, 16.086], [-0.041, 3.937, 16.323], [0.945, 7.917, 12.069], [8.512, 1.976, 12.566], [0.189, 1.881, 15.531], [5.967, 0.921, 12.384], [2.655, 6.391, 15.949], [1.166, 4.149, 9.958], [8.001, 10.203, 12.997], [6.741, 3.082, 13.678], [0.651, 1.847, 12.28]]}, "notes_on_the_results": {"known_limit": "Where our DFT code holds a lanthanide's 4f shell in the core, it uses pslibrary's PAW files with an added f projector. That projector was set by agreement with VASP, so a repeat in VASP isn't wholly independent. "}, "run_times": ["melt and quench of 2 cells with the learned potential PET-MAD, 64 runs (164 atoms): 1,916 to 7,999 s each on 4 vCPUs (AMD EPYC, Intel Xeon).", "r²SCAN relaxation in VASP, 128 runs (164 atoms): 861 to 7,116 s each on 16 vCPUs (AMD EPYC, Intel Xeon).", "HSE06 single point in VASP, 4 runs (164 atoms): 1,146 to 2,007 s each on 16 vCPUs (AMD EPYC)."]}